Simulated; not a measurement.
{"formula": "RbPaGeO5", "space_group": "C2/c", "property": "electric field gradients and quadrupole couplings", "method": {"name": "r²SCAN", "program": "dft", "known_error": "In our tests on 74 crystals, 83 quadrupole couplings of various elements lay typically 10% from the measured ones, and within 25% four times in five, though small ones can be far off."}, "notes": ["The gradients are for atoms at rest. Vzz is the tensor's principal value of largest size. A coupling is the size of eQVzz/h, for the isotope's tabulated quadrupole moment Q (Stone, IAEA, INDC(NDS)-0833, 2021). A site's number counts its element's sites in the structure's order. The gradients are calculated with harder PAW data than usual, which can change the gradients at elements other than Pa by about a tenth.", "Spin–orbit coupling is left out, which can move the gradients at and beside Pa. In our tests it moved some heavy elements' by next to nothing, and Bi's in Bi₂Se₃ by over half.", "The remaining notes are on the crystal's structure and ground state.", "Few compounds of Pa have been made, so a missing competing phase is likelier than usual.", "Where empty 5f levels set the gap, that in r²SCAN can be far narrower than a hybrid functional's, and we haven't tested it against measurement.", "With spin–orbit coupling a gap in r²SCAN is usually too narrow, so it needn't be nearer the real one than the gap without."], "caution": "Some of these results are doubtful; see the notes after them.", "values": {"sites": {"Rb": {"Vzz_1e21_V_per_m2": 6.34, "asymmetry": 0.91, "isotope": "87Rb", "quadrupole_coupling_size_MHz": 20.5, "highest_NQR_line_MHz": 11.6}, "Pa": {"Vzz_1e21_V_per_m2": 50.9, "asymmetry": 0.14, "Vzz_axis": "at 69° to its shortest bond (to O)"}, "Ge": {"Vzz_1e21_V_per_m2": -1.57, "asymmetry": 0.54, "isotope": "73Ge", "quadrupole_coupling_size_MHz": 7.44, "highest_NQR_line_MHz": 1.21}, "O1": {"Vzz_1e21_V_per_m2": 0.93, "asymmetry": 0.47, "isotope": "17O", "quadrupole_coupling_size_MHz": 0.576, "highest_NQR_line_MHz": 0.166}, "O2": {"Vzz_1e21_V_per_m2": 9.04, "asymmetry": 0.07, "isotope": "17O", "quadrupole_coupling_size_MHz": 5.59, "highest_NQR_line_MHz": 1.68}, "O3": {"Vzz_1e21_V_per_m2": 9.18, "asymmetry": 0.06, "isotope": "17O", "quadrupole_coupling_size_MHz": 5.68, "highest_NQR_line_MHz": 1.7}}}, "structure": {"cell": {"a": 7.477, "b": 9.88, "c": 8.087, "beta": 115.4}, "sites": [["Rb", "4e", 0, 0.3344, 0.25], ["Pa", "4a", 0, 0, 0], ["Ge", "4e", 0, 0.6886, 0.25], ["O", "4e", 0, 0.0604, 0.25], ["O", "8f", 0.0805, 0.2062, 0.6181], ["O", "8f", 0.1945, 0.4189, 0.8908]], "relaxed_in": "r²SCAN", "starting_structure": "a calculated one from the Alexandria database"}, "ground_state": {"method": "r²SCAN", "program": "dft", "energy_above_hull_meV_per_atom": 17, "magnetic_order": "none"}, "notes_on_the_results": {"notes": ["Among the atoms of Pa, Vzz lies along 2 different directions.", "Where the asymmetry is near 1, Vzz's sign and axis say little."]}, "run_times": {"this_property": ["r²SCAN single point with electric field gradients (16 atoms, 180 k-points, 800 eV cutoff): 69 s on 16 vCPUs (Intel Xeon)."]}}